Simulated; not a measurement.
{"formula": "Sr2Pt3Al8", "space_group": "P4_2/nmc", "property": "electric field gradients and quadrupole couplings", "method": {"name": "r²SCAN", "program": "dft", "known_error": "These runs use's own PAW data, which differ from the ground state's."}, "notes": ["The gradients are for atoms at rest. Vzz is the tensor's principal value of largest size. A coupling is the size of eQVzz/h, for the isotope's tabulated quadrupole moment Q (Stone, IAEA, INDC(NDS)-0833, 2021). A site's number counts its element's sites in the structure's order.", "Spin–orbit coupling is left out, which can move the gradients at and beside Pt. In our tests it moved some heavy elements' by next to nothing, and Bi's in Bi₂Se₃ by over half."], "caution": "Some of these results are doubtful; see the notes after them.", "structure": {"origin_choice": 2, "cell": {"a": 10.858, "c": 8.247}, "sites": [["Sr", "8g", 0.25, 0.5458, 0.1133], ["Pt", "4d", 0.25, 0.25, 0.4953], ["Pt", "8f", 0.5441, 0.4559, 0.25], ["Al", "8g", 0.25, 0.11, 0.7501], ["Al", "8g", 0.25, 0.626, 0.6342], ["Al", "16h", 0.0419, 0.1212, 0.9656]], "relaxed_in": "r²SCAN", "starting_structure": "a calculated one from the Open Quantum Materials Database"}, "values": {"sites": {"Sr": {"Vzz_1e21_V_per_m2": -3.33, "asymmetry": 0.75, "isotope": "87Sr", "quadrupole_coupling_size_MHz": 24.6, "highest_NQR_line_MHz": 3.9}, "Pt1": {"Vzz_1e21_V_per_m2": -6.83, "asymmetry": 0.09, "Vzz_axis": "at right angles to c"}, "Pt2": {"Vzz_1e21_V_per_m2": 6.49, "asymmetry": 0.76, "Vzz_axis": "at 50° to its shortest bond (to Al)"}, "Al1": {"Vzz_1e21_V_per_m2": 1.54, "asymmetry": 0.99, "isotope": "27Al", "quadrupole_coupling_size_MHz": 5.45, "highest_NQR_line_MHz": 1.44}, "Al2": {"Vzz_1e21_V_per_m2": 1.72, "asymmetry": 0.44, "isotope": "27Al", "quadrupole_coupling_size_MHz": 6.08, "highest_NQR_line_MHz": 1.76}, "Al3": {"Vzz_1e21_V_per_m2": 2.0, "asymmetry": 0.86, "isotope": "27Al", "quadrupole_coupling_size_MHz": 7.07, "highest_NQR_line_MHz": 1.91}}}, "ground_state": {"method": "r²SCAN", "program": "dft", "energy_above_hull_meV_per_atom": 0, "magnetic_order": "none"}, "notes_on_the_results": {"notes": ["At Pt1, a coarser mesh of k-points changes the gradient by 20%.", "At Pt2, a coarser mesh of k-points changes the gradient by 9%.", "By Löwdin's projections in the DFT code, Pt1's d orbitals hold 9.01 electrons, and dxy + dx²−y² − (dxz + dyz)/2 − dz² is −0.04, with z along the axis of Vzz; Pt2's d orbitals hold 8.98 electrons, and dxy + dx²−y² − (dxz + dyz)/2 − dz² is −0.02, with z along the axis of Vzz. These counts move charge from anions to cations, so they compare only between sites with like neighbours, and to about 0.03 electron. A positive imbalance makes Vzz more positive, but uneven p orbitals, which aren't counted, often outweigh it.", "The gradient at Pt1 and Pt2 is what is left of large parts that cancel.", "At Sr, Al1, Al2 and Al3, a coarser mesh of k-points may change the gradient by up to a quarter, or by 0.04 × 10²¹ V/m² where it is small.", "We haven't compared a gradient at Pt1 and Pt2 with measurement, so the known error doesn't cover it.", "Where the asymmetry is near 1, Vzz's sign and axis say little."]}, "run_times": {"this_property": ["r²SCAN single point with electric field gradients (52 atoms, 175 k-points): 1.8 min on 4 vCPUs (Intel Xeon).", "r²SCAN single point with electric field gradients on a coarser k-mesh as a check (52 atoms, 54 k-points): 2.1 min on 4 vCPUs (Intel Xeon).", "r²SCAN single point (52 atoms, 96 k-points): 61 s on 16 vCPUs (Intel Xeon).", "Together these used 32 vCPU-minutes."]}}